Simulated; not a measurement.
{"formula": "Sn2O(CN2)", "space_group": "Pccn", "property": "phonon spectrum", "method": {"name": "harmonic phonons by finite displacements in r²SCAN", "program": "The DFT code for the forces and phonopy 4.13 for the interpolation, with our own scripts for the force constants and sums", "known_error": "In our tests of r²SCAN on insulators without moments, the highest optical frequency at Γ, without any longitudinal shift, was typically 1.3% from the measured one (91 crystals) and the entropy at 298 K 1.2% (62), with nine in ten within about 6 and 4%, but one soft polar mode was 30% too low."}, "notes": ["The force constants are from frozen waves at 8 distinct wavevectors, on a superlattice that is at least 10 Å across.", "The LO–TO splitting is from Born charges and ε∞ found by perturbation theory with r²SCAN.", "The optical frequencies at Γ are without the shift of the longitudinal modes.", "The sums over the modes are given whether or not the crystal survives to each temperature, and leave out anharmonicity and thermal expansion.", "An instability between the calculated wavevectors could be missed, as could a weak one to a uniform strain.", "The Debye temperature is that of a Debye spectrum with the same mean frequency, and can lie far from the usual one, which rests on the sound waves.", "The dispersion's lines are in the reciprocal axes of the conventional cell, and run from Γ up to the wave that doubles the primitive cell. A point with * is interpolated, which is least sure for the lowest branches, and can make a real mode imaginary. At ζ = 0 the longitudinal modes have their shift for that direction.", "Wavevectors q are in the reciprocal axes of the conventional cell.", "The values leave out spin–orbit coupling.", "The remaining notes are on the crystal's structure and ground state.", "The gap in r²SCAN is typically 20 to 30% too narrow, by our tests."], "structure": {"cell": {"a": 5.46, "b": 13.506, "c": 5.561}, "sites": [["Sn", "8e", 0.0476, 0.1505, 0.4651], ["C", "4a", 0, 0, 0], ["O", "4c", 0.25, 0.25, 0.2504], ["N", "8e", 0.1231, 0.0665, 0.0874]], "relaxed_in": "r²SCAN", "starting_structure": "a calculated one from the Materials Cloud three-dimensional crystals database, as copied in the data set Massive Atomic Diversity"}, "values": {"has_imaginary_modes": false, "highest_frequency_cm-1": 2170, "optical_frequencies_at_gamma_cm-1": [39, 41, 45, 59, 60, 71, 76, 79, 80, 88, 98, 99, 105, 105, 113, 114, 123, 135, 150, 152, 153, 154, 157, 164, 169, 171, 189, 193, 200, 202, 206, 241, 243, 261, 271, 279, 280, 283, 290, 292, 324, 330, 334, 349, 356, 358, 367, 509, 512, 516, 518, 539, 566, 580, 581, 585, 587, 675, 676, 676, 676, 1342, 1342, 1344, 1345, 2025, 2029, 2084, 2163], "highest_longitudinal_frequency_at_gamma_cm-1": 2170, "frequencies_at_zone_boundary_cm-1": {"q = (0, 1/2, 0)": [26, 26, 27, 27, 54, 54, 61, 61, 68, 68, 77, 77, 93, 93, 104, 104, 111, 111, 124, 124, 152, 152, 154, 154, 165, 165, 166, 166, 190, 190, 197, 197, 200, 200, 255, 255, 255, 255, 271, 271, 309, 309, 315, 315, 343, 343, 355, 355, 365, 365, 508, 508, 519, 519, 566, 566, 581, 581, 586, 586, 675, 675, 676, 676, 1342, 1342, 1344, 1344, 2027, 2027, 2162, 2162], "q = (1/2, 1/2, 0)": [34, 34, 38, 38, 51, 51, 62, 62, 67, 67, 76, 76, 92, 92, 113, 113, 124, 124, 144, 144, 147, 147, 149, 149, 162, 162, 167, 167, 182, 182, 191, 191, 199, 199, 220, 220, 263, 263, 288, 288, 303, 303, 312, 312, 330, 330, 358, 358, 376, 376, 512, 512, 531, 531, 535, 535, 583, 583, 584, 584, 677, 677, 677, 677, 1344, 1344, 1344, 1344, 2056, 2056, 2075, 2075], "q = (1/2, 0, 0)": [34, 34, 48, 48, 54, 54, 55, 55, 68, 68, 74, 74, 94, 94, 112, 112, 123, 123, 144, 144, 146, 146, 157, 157, 158, 158, 163, 163, 183, 183, 195, 195, 198, 198, 219, 219, 267, 267, 282, 282, 295, 295, 316, 316, 341, 341, 346, 346, 383, 383, 511, 511, 533, 533, 534, 534, 583, 583, 584, 584, 677, 677, 677, 677, 1344, 1344, 1344, 1344, 2057, 2057, 2075, 2075], "q = (0, 0, 1/2)": [39, 39, 52, 52, 57, 57, 75, 75, 78, 78, 87, 87, 94, 94, 96, 96, 111, 111, 121, 121, 142, 142, 157, 157, 158, 158, 159, 159, 193, 193, 204, 204, 205, 205, 252, 252, 256, 256, 291, 291, 300, 300, 313, 313, 349, 349, 351, 351, 461, 461, 474, 474, 519, 519, 534, 534, 583, 583, 584, 584, 677, 677, 678, 678, 1343, 1343, 1344, 1344, 2048, 2048, 2062, 2062], "q = (1/2, 1/2, 1/2)": [42, 42, 56, 56, 58, 58, 72, 72, 77, 77, 89, 89, 90, 90, 99, 99, 120, 120, 122, 122, 137, 137, 143, 143, 167, 167, 184, 184, 189, 189, 204, 204, 207, 207, 237, 237, 269, 269, 270, 270, 304, 304, 333, 333, 341, 341, 355, 355, 452, 452, 454, 454, 524, 524, 532, 532, 583, 583, 583, 583, 677, 677, 677, 677, 1344, 1344, 1344, 1344, 2051, 2051, 2053, 2053], "q = (0, 1/2, 1/2)": [47, 47, 47, 47, 62, 62, 62, 62, 84, 84, 84, 84, 98, 98, 98, 98, 115, 115, 115, 115, 149, 149, 149, 149, 161, 161, 161, 161, 198, 198, 198, 198, 219, 219, 219, 219, 282, 282, 282, 282, 308, 308, 308, 308, 349, 349, 349, 349, 467, 467, 467, 467, 527, 527, 527, 527, 583, 583, 583, 583, 677, 677, 677, 677, 1343, 1343, 1343, 1343, 2055, 2055, 2055, 2055], "q = (1/2, 0, 1/2)": [50, 50, 50, 50, 61, 61, 61, 61, 85, 85, 85, 85, 100, 100, 100, 100, 116, 116, 116, 116, 142, 142, 142, 142, 171, 171, 171, 171, 200, 200, 200, 200, 221, 221, 221, 221, 269, 269, 269, 269, 317, 317, 317, 317, 351, 351, 351, 351, 453, 453, 453, 453, 528, 528, 528, 528, 583, 583, 583, 583, 677, 677, 677, 677, 1344, 1344, 1344, 1344, 2052, 2052, 2052, 2052]}, "dispersion_cm-1": {"(ζ, 0, 0)": {"ζ = 0": [0, 0, 0, 39, 41, 45, 60, 66, 71, 76, 79, 80, 89, 98, 99, 105, 105, 113, 114, 123, 135, 152, 153, 153, 154, 157, 164, 169, 171, 189, 193, 200, 202, 206, 241, 244, 264, 271, 279, 280, 283, 290, 292, 330, 334, 349, 356, 358, 367, 397, 509, 512, 518, 533, 539, 566, 581, 581, 585, 587, 675, 675, 676, 679, 1342, 1342, 1344, 1345, 2029, 2081, 2084, 2163], "ζ = 1/4*": [21, 32, 33, 44, 47, 48, 58, 64, 66, 73, 75, 78, 91, 95, 109, 110, 116, 121, 122, 132, 139, 150, 153, 156, 157, 158, 165, 165, 167, 191, 194, 199, 205, 205, 220, 236, 252, 277, 280, 283, 293, 295, 306, 323, 334, 346, 353, 354, 369, 391, 510, 512, 525, 534, 536, 549, 582, 582, 584, 586, 676, 676, 677, 678, 1343, 1343, 1344, 1345, 2042, 2073, 2074, 2121], "ζ = 1/2": [34, 34, 48, 48, 54, 54, 55, 55, 68, 68, 74, 74, 94, 94, 112, 112, 123, 123, 144, 144, 146, 146, 157, 157, 158, 158, 163, 163, 183, 183, 195, 195, 198, 198, 219, 219, 267, 267, 282, 282, 295, 295, 316, 316, 341, 341, 346, 346, 383, 383, 511, 511, 533, 533, 534, 534, 583, 583, 584, 584, 677, 677, 677, 677, 1344, 1344, 1344, 1344, 2057, 2057, 2075, 2075]}, "(0, ζ, 0)": {"ζ = 0": [0, 0, 0, 39, 45, 59, 60, 63, 71, 76, 79, 80, 88, 99, 103, 105, 105, 113, 114, 135, 150, 152, 153, 154, 157, 164, 169, 171, 185, 189, 193, 200, 202, 206, 241, 243, 261, 271, 279, 280, 290, 290, 324, 330, 334, 349, 353, 356, 358, 367, 509, 512, 516, 518, 566, 566, 580, 581, 586, 587, 675, 676, 676, 676, 1342, 1342, 1344, 1345, 2025, 2029, 2162, 2163], "ζ = 1/4*": [14, 14, 23, 36, 43, 60, 61, 65, 70, 72, 76, 78, 90, 97, 103, 105, 107, 113, 117, 131, 151, 152, 153, 154, 160, 165, 168, 169, 186, 191, 193, 199, 202, 203, 245, 247, 264, 265, 268, 277, 297, 301, 319, 325, 338, 349, 352, 356, 361, 367, 508, 510, 518, 519, 566, 566, 580, 581, 586, 586, 675, 676, 676, 676, 1342, 1342, 1344, 1345, 2026, 2029, 2162, 2163], "ζ = 1/2": [26, 26, 27, 27, 54, 54, 61, 61, 68, 68, 77, 77, 93, 93, 104, 104, 111, 111, 124, 124, 152, 152, 154, 154, 165, 165, 166, 166, 190, 190, 197, 197, 200, 200, 255, 255, 255, 255, 271, 271, 309, 309, 315, 315, 343, 343, 355, 355, 365, 365, 508, 508, 519, 519, 566, 566, 581, 581, 586, 586, 675, 675, 676, 676, 1342, 1342, 1344, 1344, 2027, 2027, 2162, 2162]}, "(0, 0, ζ)": {"ζ = 0": [0, 0, 0, 39, 41, 45, 59, 60, 71, 76, 79, 80, 88, 98, 99, 105, 109, 114, 123, 135, 135, 150, 152, 153, 154, 157, 164, 169, 171, 189, 193, 202, 206, 241, 243, 261, 271, 273, 279, 280, 283, 290, 292, 324, 330, 349, 349, 356, 358, 427, 509, 512, 516, 518, 539, 566, 580, 581, 585, 589, 675, 676, 676, 680, 1342, 1342, 1344, 1345, 2025, 2029, 2084, 2170], "ζ = 1/4*": [21, 30, 42, 47, 51, 52, 65, 66, 70, 74, 82, 84, 97, 103, 103, 104, 111, 112, 117, 125, 127, 144, 148, 154, 159, 159, 160, 170, 193, 194, 195, 203, 206, 224, 245, 256, 260, 265, 286, 286, 291, 302, 305, 325, 326, 340, 353, 359, 402, 441, 498, 502, 515, 524, 533, 550, 581, 581, 585, 587, 676, 677, 677, 679, 1342, 1343, 1343, 1345, 2031, 2034, 2072, 2126], "ζ = 1/2": [39, 39, 52, 52, 57, 57, 75, 75, 78, 78, 87, 87, 94, 94, 96, 96, 111, 111, 121, 121, 142, 142, 157, 157, 158, 158, 159, 159, 193, 193, 204, 204, 205, 205, 252, 252, 256, 256, 291, 291, 300, 300, 313, 313, 349, 349, 351, 351, 461, 461, 474, 474, 519, 519, 534, 534, 583, 583, 584, 584, 677, 677, 678, 678, 1343, 1343, 1344, 1344, 2048, 2048, 2062, 2062]}}, "density_of_states": {"bin_width_cm-1": 200, "percent_of_modes": [43, 25, 15, 6, 0, 0, 6, 0, 0, 0, 6]}, "mean_frequency_cm-1": 428, "mean_frequency_by_element_cm-1": {"Sn": 119, "C": 844, "O": 393, "N": 547}, "debye_temperature_of_the_mean_frequency_K": 821, "widest_gap_cm-1": 678, "branch_groups": [{"branches": 56, "range_cm-1": [0, 566], "kinetic_energy_percent": {"Sn": 43, "N": 29, "O": 21}}, {"branches": 4, "range_cm-1": [580, 589], "kinetic_energy_percent": {"C": 71, "N": 28}}, {"branches": 4, "range_cm-1": [675, 680], "kinetic_energy_percent": {"C": 60, "N": 40}}, {"branches": 4, "range_cm-1": [1341, 1347], "kinetic_energy_percent": {"N": 100}}, {"branches": 4, "range_cm-1": [2025, 2170], "kinetic_energy_percent": {"C": 72, "N": 28}}], "zero_point_energy_meV_per_atom": 79.6, "vibrational_free_energy_meV_per_atom": {"50 K": 79, "100 K": 76, "200 K": 61, "298 K": 39, "600 K": -64, "1000 K": -254}, "vibrational_entropy_J_per_K_mol_atoms": {"50 K": 3.5, "100 K": 9.0, "200 K": 18.2, "298 K": 25.2, "600 K": 39.5, "1000 K": 51.1}, "isochoric_heat_capacity_J_per_K_mol_atoms": {"50 K": 5.5, "100 K": 10.6, "200 K": 16.0, "298 K": 18.7, "600 K": 22.0, "1000 K": 23.5}, "isochoric_specific_heat_at_298_K_J_per_g_K": 0.382, "mean_on_site_force_constant_N_per_m": {"Sn": 147, "C": 862, "O": 164, "N": 484}, "rms_displacement_along_one_axis_at_298_K_Å": {"Sn": 0.12, "C": 0.116, "O": 0.119, "N": 0.136}, "rms_displacement_along_one_axis_at_0_K_Å": {"Sn": 0.042, "C": 0.061, "O": 0.061, "N": 0.07}, "rms_displacement_by_axis_at_298_K_Å": {"Sn": {"a": 0.119, "b": 0.118, "c": 0.124}, "C": {"a": 0.134, "b": 0.104, "c": 0.109}, "O": {"a": 0.15, "b": 0.101, "c": 0.099}, "N": {"a": 0.151, "b": 0.127, "c": 0.127}}}, "ground_state": {"method": "r²SCAN", "program": "dft", "energy_above_hull_meV_per_atom": 78, "magnetic_order": "none"}, "notes_on_the_results": {"notes": ["The zone's boundary is listed only where a wave doubles the cell. The softest mode there has 85% of its kinetic energy on Sn, and moves the atoms mostly along c."]}, "run_times": {"this_property": ["r²SCAN single point (24 atoms, 64 k-points): 32 s on 4 vCPUs (AMD EPYC).", "r²SCAN single point, 91 runs: from 15 s (24 atoms, 64 k-points) to 57 s (48 atoms, 32 k-points) on 16 vCPUs (AMD EPYC), summing to 52 min.", "r²SCAN DFPT permittivity and Born charges with their ground state (24 atoms, 40 k-points, further k-points of its own for the field's response): 41 s on 16 vCPUs (AMD EPYC).", "phonopy, phonon spectrum and thermal properties from given force constants (24 atoms): 6 s on 4 vCPUs (AMD EPYC).", "phonopy, phonon density of states from given force constants (24 atoms): 3 s on 4 vCPUs (AMD EPYC).", "phonopy, phonon dispersion from given force constants (24 atoms): 2 s on 4 vCPUs (AMD EPYC).", "Together these used 14 vCPU-hours."]}}